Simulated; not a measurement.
{"formula": "C4H18Ca2Cl4O8", "space_group": "P2_1/c", "property": "relaxed structure and formation energy", "method": {"name": "r²SCAN+rVV10", "program": "dft", "known_error": "On molecular and organic crystals with hydrogen in our tests, none with a Hubbard U, it put 14 formation energies 0.1 eV per atom below their measured enthalpies, and made volumes 5% too small, on average. Its competing phases and elements may have used any of our builds. Put on one zero, their energies agreed within 0.13 meV per atom in nine of ten, but about one magnetic run in fifty ended in another state."}, "notes": ["The hull is built from a list of measured and predicted phases of these elements, in the same method. Most of those were relaxed by a learned potential and then loosely by DFT, which in a few left the potential's cell as it was.", "The formation energy leaves out zero-point energy, which matters with so much hydrogen.", "An organic compound can lie far above the hull and still keep, since its bonds change only over high barriers.", "The groups are judged by their atoms' distances, and leave out bonds to metals.", "A label such as H1 counts that element's sites, in the structure's order.", "The formation energy is relative to fcc Ca, H₂ molecules, graphite, O₂ molecules and Cl₂ molecules.", "Our list of phases has no other structure of this formula, so none was compared.", "The gap in r²SCAN+rVV10 is typically 20 to 30% too narrow, by our tests."], "values": {"formation_energy_eV_per_atom": -1.134, "energy_above_hull_meV_per_atom": 89, "cohesive_energy_eV_per_atom": 4.06, "band_gap_eV": 5.66, "gap_is_direct": true, "least_direct_gap_eV": 5.66, "density_g_per_cm3": 1.83, "volume_Å3_per_atom": 10.47, "magnetic_order": "none", "covalent_groups_of_non_metals_per_formula_unit": {"C4H10O4": 1, "H2O": 4}, "dimensions_of_bonding": 2, "is_polar": false, "nearest_neighbours_Å": {"H–O": 0.97, "H–C": 1.09, "H–Cl": 2.1, "Ca–O": 2.38}, "neighbours": {"Ca": "4 O (2 at 2.38 and 2 at 2.39 Å) and 3 Cl (1 at 2.71, 1 at 2.79 and 1 at 2.93 Å) [distorted CaO₄Cl₃ pentagonal bipyramid]", "H1, H6 and H8": "1 C at 1.09 to 1.10 Å", "H2, H5 and H9": "1 O at 0.97 to 0.98 Å, facing 1 Cl at 2.10 to 2.20 Å (O–H···Cl 165 to 169°)", "H3, H4 and H7": "1 O at 0.97 Å, facing 1 Cl at 2.27 to 2.31 Å (O–H···Cl 162 to 175°)", "C1": "1 H at 1.10 Å, 1 O at 1.43 Å and 2 C at 1.51 and 1.54 Å", "C2": "2 H at 1.09 Å (109° apart), 1 O at 1.43 Å and 1 C at 1.51 Å (O–C–C 107°)", "O1 and O3": "1 H at 0.98 Å, 1 C at 1.43 Å and 1 Ca at 2.38 to 2.39 Å", "O2 and O4": "2 H at 0.97 Å (104 to 106° apart) and 1 Ca at 2.38 to 2.39 Å", "Cl1": "1 H at 2.20 Å (bonded to another atom) and 2 Ca at 2.79 and 2.93 Å (Ca–Cl–Ca 128°)", "Cl2": "2 H at 2.10 Å (bonded to other atoms) and 1 Ca at 2.71 Å"}, "lowest_mixture_of_other_formulas": [{"formula": "CaCl2·4H2O", "space_group": "P-1", "share_of_atoms": 0.833, "formation_energy_eV_per_atom": -1.446, "structure_is_from": "the Materials Project"}, {"formula": "C", "share_of_atoms": 0.097}, {"formula": "CH4", "space_group": "I-43m", "share_of_atoms": 0.069, "formation_energy_eV_per_atom": -0.258, "structure_is_from": "the Materials Project"}], "energy_above_that_mixture_meV_per_atom": 89}, "measured": ["Measured at an unlisted temperature: a = 6.195 Å, b = 5.974 Å, c = 21.360 Å and β = 92.44° (Inorganic Chemistry, 2003; COD 4314208). The relaxed volume is 4.5% smaller. In the measured cell, the relaxed fractional coordinates put every atom but H within 0.18 Å of its measured place, and every H within 0.28 Å. A measured place of H is often rough, above all where it was found with X-rays, which hardly see H and put it too near the atom that it is bonded to.", "Measured: volume 10.97 Å³/atom (293 K, diffraction)."], "structure": {"cell": {"a": 6.101, "b": 5.909, "c": 20.962, "beta": 93.91}, "sites": [["Ca", "4e", 0.0571, 0.168, 0.35], ["H", "4e", 0.0813, 0.2237, 0.0298], ["H", "4e", 0.1938, 0.6176, 0.4139], ["H", "4e", 0.1953, 0.2641, 0.6915], ["H", "4e", 0.2847, 0.5562, 0.2928], ["H", "4e", 0.3329, 0.5997, 0.0678], ["H", "4e", 0.3528, 0.0076, 0.0914], ["H", "4e", 0.3486, 0.1324, 0.6481], ["H", "4e", 0.3685, 0.5907, 0.5117], ["H", "4e", 0.4693, 0.1209, 0.7945], ["C", "4e", 0.0519, 0.0411, 0.0323], ["C", "4e", 0.2637, 0.58, 0.5517], ["O", "4e", 0.0925, 0.4911, 0.4185], ["O", "4e", 0.2031, 0.1311, 0.6645], ["O", "4e", 0.2047, 0.6969, 0.071], ["O", "4e", 0.331, 0.0859, 0.8129], ["Cl", "4e", 0.2034, 0.6014, 0.7436], ["Cl", "4e", 0.3709, 0.5782, 0.9162]], "relaxed_in": "r²SCAN+rVV10", "before_relaxation": {"source": "a measured one from the Crystallography Open Database", "space_group": "P2_1/c", "cell": {"a": 6.195, "b": 5.974, "c": 21.36, "beta": 92.44}, "sites": [["Ca", "4e", 0.054, 0.1904, 0.3487], ["H", "4e", 0.0765, 0.2077, 0.0254], ["H", "4e", 0.166, 0.616, 0.4158], ["H", "4e", 0.186, 0.235, 0.6873], ["H", "4e", 0.282, 0.561, 0.2925], ["H", "4e", 0.314, 0.639, 0.0719], ["H", "4e", 0.3418, 0.0221, 0.0804], ["H", "4e", 0.345, 0.105, 0.6512], ["H", "4e", 0.3524, 0.5804, 0.5127], ["H", "4e", 0.465, 0.101, 0.7975], ["C", "4e", 0.0528, 0.0465, 0.0301], ["C", "4e", 0.2633, 0.5655, 0.5487], ["O", "4e", 0.0873, 0.5078, 0.4187], ["O", "4e", 0.204, 0.1064, 0.6643], ["O", "4e", 0.2116, 0.7184, 0.0729], ["O", "4e", 0.3283, 0.0664, 0.8116], ["Cl", "4e", 0.1978, 0.5771, 0.7417], ["Cl", "4e", 0.3567, 0.5535, 0.9144]]}}, "notes_on_the_results": {"notes": ["DFT reaches this structure both by itself and after a learned potential has taken the relaxation's first steps. No distortion of lower symmetry was looked for, except any that an order of spins or orbitals brings, so the crystal may be unstable against one.", "Through its 4 O and 3 Cl, Ca shares corners with 2 Ca. That count leaves out C.", "The strongest bonds, judged by their lengths, form layers, and the shortest contact between those is H–H at 2.02 Å. Between atoms other than H it is O–Cl at 3.05 Å.", "No moments survive from a start with parallel spins.", "The band gap is direct, at Γ."]}, "run_times": {"relaxation_and_ground_state": ["The learned potential PET-MAD, first guess at the structure, which DFT may not use (72 atoms): 27 s on 4 vCPUs (Intel Xeon).", "r²SCAN+rVV10 single point, 2 runs (72 atoms, 12 k-points, spin-polarised): 17 s each on 16 vCPUs (AMD EPYC).", "r²SCAN+rVV10 relaxation, 4 runs (72 atoms): from 15 s (12 k-points, 4 steps) to 34 s (12 k-points, 10 steps) on 16 vCPUs (AMD EPYC), summing to 1.7 min.", "r²SCAN+rVV10 single point with band energies, 2 runs (72 atoms, 18 k-points): 17 s (bands at 13 k-points) and 28 s (bands at 45 k-points) on 16 vCPUs (AMD EPYC).", "Together these used 50 vCPU-minutes."]}}